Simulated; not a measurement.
{"formula": "Ca3(BH4)3(BO3)", "space_group": "Cmc2_1", "property": "Bader charges", "method": {"name": "r²SCAN, with Bader's analysis of the density", "program": "our DFT code", "known_error": "In our tests on over 100 crystals, our DFT code's and VASP's mean charges of an element differed by 0.01 e in the median, and by about 0.3 e at most, in perchlorates, where our DFT code's match a calculation with all the electrons."}, "notes": ["Sites are numbered by element in the order of the structure's list, and are given only where an element's atoms differ by 0.05 e or more.", "A Bader charge is not an oxidation state: in a salt it's usually smaller, and in an alloy it also counts how the atoms share the space.", "Our own script averages the atoms' charges, and gives any maximum of the density on a bond between two like atoms of a non-metal or metalloid to those atoms.", "The remaining notes are on the crystal's structure and ground state.", "The gap in r²SCAN is typically 20 to 30% too narrow, by our tests."], "values": {"mean_charges_e": {"Ca": 1.63, "H": -0.66, "B": 1.95, "O": -1.6}, "charges_of_unlike_sites_e": {"B1": 2.39, "B2": 1.79, "B3": 1.8}, "mean_basin_volumes_Å3": {"Ca": 12.6, "H": 9.3, "B": 3.1, "O": 15.4}}, "structure": {"cell": {"a": 8.937, "b": 7.999, "c": 11.748}, "sites": [["Ca", "4a", 0, 0.0793, 0], ["Ca", "8b", 0.2318, 0.2217, 0.2684], ["H", "4a", 0, 0.3508, 0.7928], ["H", "4a", 0, 0.4105, 0.3339], ["H", "8b", 0.1088, 0.4879, 0.1932], ["H", "8b", 0.1245, 0.2405, 0.4523], ["H", "8b", 0.1623, 0.3356, 0.979], ["H", "8b", 0.1799, 0.1238, 0.5945], ["H", "8b", 0.2442, 0.3575, 0.5643], ["B", "4a", 0, -0.001, 0.7758], ["B", "4a", 0, 0.4931, 0.754], ["B", "8b", 0.2235, 0.2213, 0.5216], ["O", "4a", 0, 0.1233, 0.1932], ["O", "8b", 0.1329, 0.0485, 0.8241]], "relaxed_in": "r²SCAN", "starting_structure": "a calculated one from the Materials Project"}, "ground_state": {"method": "r²SCAN", "program": "our DFT code", "energy_above_hull_meV_per_atom": 0, "magnetic_order": "none"}, "run_times": {"this_property": ["Our DFT code, r²SCAN single point with Bader charges (44 atoms, 100 k-points): 27 s on 16 vCPUs (AMD EPYC)."]}}